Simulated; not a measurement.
{"title": "Hf dissolved in IrO₂", "series": ["Guests in IrO₂, on the Ir site", "Hf in conducting borides, oxides and phosphides, on a metal's site"], "method": "Plane-wave PAW DFT in our DFT code, in a neutral periodic cell of the ideal crystal, of fixed size, at 0 K, with no zero-point energy or spin–orbit coupling. The learned potentials PET-MAD-S 1.6 and PET-OMat-S 1.0 proposed starting structures, and give none of the values. r²SCAN relaxed them with quicker settings: a 2×2×2 k-mesh, a smearing of 0.2 eV, coarser grids, larger cores for a host's late metals, and plane waves that fade out around 390 eV. r²SCAN's energies are single points at those structures, on a 5×5×5 mesh (interpolated from a coarser one) with that cutoff at 570 eV and a search for lower electronic and magnetic states, and are extrapolated from a smearing of 0.1 eV to none. PBEsol, RPBE and optB86b-vdW gave single points on the coarse mesh, with spin only where r²SCAN has moments and with those structures stretched to each one's own lattice, and take r²SCAN's correction for the mesh.", "definitions": "A solution energy is that of putting one guest atom in the crystal, and is positive where that costs energy. The guest comes from hexagonal close-packed Hf. A removed host atom goes to a reservoir at either of two limits. Each is where the host meets that pure element (face-centred cubic Ir; O₂ gas) or, if that comes first, where the other element's vacancies cost nothing. Each method has its own limits, which are named as in r²SCAN. These are outer bounds, which ignore antisites, the host's other compounds and any that the guest would form. A relaxation volume is by how much the defect would swell the crystal at a fixed shape (which the bulk modulus also assumes), from the cell's pressure. The strain energy is roughly what that swelling would take off the solution energy, and hasn't been taken off. A route's highest saddle includes the making of any vacancy, and so is its activation energy in equilibrium, along its easiest direction. Routes and sites that aren't listed aren't compared, and may be lower.", "known_errors": "These solution energies haven't been checked against measurements. In compounds, activation energies were on average 51% off the measured ones, and 9 of 10 were too high. That misses our mark for the values. In tests, a final mesh 1.6 times as dense moved 9 solution energies by 0.03 eV on average (0.9% of their size, and 0.06 eV at most). Cells of twice the size moved 15 solution energies by 0.05 eV on average (1.4% of their size, and 0.19 eV at most). VASP in our DFT code's place moved 9 solution energies by 0.01 eV on average (0.3% of their size, and 0.03 eV at most).", "doubts": ["Some of these results are doubtful; see the notes after them."], "host": {"name": "IrO₂", "structure": "rutile", "space_group": "P4_2/mnm (136)", "r²SCAN lattice constants, Å": [4.488, 4.488, 3.161], "r²SCAN bulk modulus, GPa": 305, "supercell": "144 sites, at least 12.69 Å from their images", "formation energy, eV per atom": {"r²SCAN": -0.95, "PBEsol": -0.88, "RPBE": -0.61, "optB86b-vdW": -0.95}, "r²SCAN mean Bader charges, e": {"Ir": 1.86, "O": -0.93}, "r²SCAN chemical potentials, in eV from the pure elements'": {"Ir-rich": {"Ir": 0.0, "O": -1.43}, "O-rich": {"Ir": -2.86, "O": 0.0}}}, "sites": {"on the Ir site": {"solution energy, eV": {"against pure Ir": {"r²SCAN": -7.37, "PBEsol": -6.85, "RPBE": -7.06, "optB86b-vdW": -7.05}, "Ir-rich": {"r²SCAN": -7.37, "PBEsol": -6.85, "RPBE": -7.06, "optB86b-vdW": -7.05}, "O-rich": {"r²SCAN": -10.23, "PBEsol": -9.5, "RPBE": -8.88, "optB86b-vdW": -9.89}}, "agreement": "r²SCAN, PBEsol, RPBE and optB86b-vdW put its value against pure Ir from -7.37 to -6.85 eV, a spread of 7% of r²SCAN's value.", "in r²SCAN": {"guest's nearest atoms' distances, Å": {"O": [2.03, 2.03, 2.05, 2.05, 2.05, 2.05]}, "guest's Bader charge, e": 2.73, "guest's Bader volume, Å³": 9.7, "guest's moment, μB": 0.0, "relaxation volume, Å³": 5.9, "those distances in the perfect crystal, Å": {"O": [1.96, 1.96, 1.99, 1.99, 1.99, 1.99]}, "guest's distance from the site, Å": 0.0, "largest move of a host atom, Å": 0.07, "strain energy of the fixed cell, eV": 0.02, "atoms around the guest (x y z from it, Å)": "O 1.43 1.43 0.00; O -1.43 -1.44 0.00; O -0.89 0.89 -1.62; O 0.89 -0.90 -1.62; O -0.89 0.89 1.62; O 0.89 -0.89 1.62; Ir 0.00 0.00 -3.17; Ir 0.00 0.00 3.18; O -3.11 1.40 0.00; O -1.40 3.11 0.00; O 3.11 -1.40 0.00; O 1.40 -3.11 0.00"}}}, "compared": {"Ir-rich": {"each route's highest saddle over the guest on its lowest site, eV": {"by Ir vacancies": {"r²SCAN": 8.62, "PBEsol": 7.58, "RPBE": 6.27, "optB86b-vdW": 7.53}}}, "O-rich": {"each route's highest saddle over the guest on its lowest site, eV": {"by Ir vacancies": {"r²SCAN": 5.76, "PBEsol": 4.92, "RPBE": 4.45, "optB86b-vdW": 4.69}}}}, "notes_on_the_results": {"doubts": ["The route by Ir vacancies has doubts, which its own record lists."]}, "run_times": ["r²SCAN relaxation of the perfect supercell, in our DFT code (144 atoms): 59 s on 16 vCPUs (AMD EPYC).", "r²SCAN single points at the full cutoff, on the fine mesh with a search for lower electronic states, and on the coarse mesh, in our DFT code (144 atoms): 539 s on 32 vCPUs (AMD EPYC).", "single points in PBEsol, RPBE, optB86b-vdW, in our DFT code (144 atoms): 159 s on 8 vCPUs (AMD EPYC).", "relaxations of a reference crystal or molecule in each functional, in our DFT code, 8 runs (1 to 6 atoms): 8 to 46 s each on 8 vCPUs (AMD EPYC).", "a search for single sites' forms with the learned potential PET-MAD-S 1.6, which only proposes structures (144 atoms): 186 s on 4 vCPUs (AMD EPYC).", "r²SCAN relaxations of one site, in our DFT code (144 atoms): 100 s on 8 vCPUs (AMD EPYC 9755).", "r²SCAN single points at the full cutoff, on the fine mesh with a search for lower electronic states, and on the coarse mesh, in our DFT code (144 atoms): 61 s on one H100.", "single points in PBEsol, RPBE, optB86b-vdW, in our DFT code (144 atoms): 11 s on one H100."]}